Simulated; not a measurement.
{"formula": "C7H8N2O8", "space_group": "P-1", "property": "electric field gradients and quadrupole couplings", "method": {"name": "r²SCAN+rVV10", "program": "dft", "known_error": "In our tests on 74 crystals, 83 quadrupole couplings of various elements lay typically 10% from the measured ones, and within 25% four times in five, though small ones can be far off."}, "notes": ["The gradients are for atoms at rest. Vzz is the tensor's principal value of largest size. A coupling is the size of eQVzz/h, for the isotope's tabulated quadrupole moment Q (Stone, IAEA, INDC(NDS)-0833, 2021). A site's number counts its element's sites in the structure's order.", "Our tests had no ²H, and no ¹⁴N in a molecule. Where water or a CH₃, NH₃ or NH₄ group turns, a measured coupling is an average, and can be far smaller.", "The remaining notes are on the crystal's structure and ground state.", "In a crystal of molecules, the gap in r²SCAN+rVV10 was typically 35 to 45% narrower than by G₀W₀ in our tests."], "structure": {"cell": {"a": 5.095, "b": 6.6, "c": 13.598, "alpha": 93.45, "beta": 91.92, "gamma": 103.39}, "sites": [["C", "2i", 0.0543, 0.2499, 0.4093], ["C", "2i", 0.0838, 0.6201, 0.1131], ["C", "2i", 0.1185, 0.2564, 0.3019], ["C", "2i", 0.1506, 0.4453, 0.1663], ["C", "2i", 0.2777, 0.1327, 0.2582], ["C", "2i", 0.3235, 0.3315, 0.1255], ["C", "2i", 0.3382, 0.9504, 0.3076], ["H", "2i", 0.1514, 0.1846, 0.8853], ["H", "2i", 0.2005, 0.9106, 0.9746], ["H", "2i", 0.2242, 0.8268, 0.5017], ["H", "2i", 0.2031, 0.4566, 0.6957], ["H", "2i", 0.3094, 0.3934, 0.5933], ["H", "2i", 0.3774, 0.9628, 0.8836], ["H", "2i", 0.414, 0.3662, 0.0557], ["H", "2i", 0.4332, 0.2602, 0.7011], ["O", "2i", 0.1126, 0.3098, 0.8495], ["O", "2i", 0.2005, 0.824, 0.5739], ["O", "2i", 0.21, 0.6863, 0.0421], ["O", "2i", 0.235, 0.3241, 0.4707], ["O", "2i", 0.2283, -0.0003, 0.9194], ["O", "2i", 0.2238, 0.8936, 0.3828], ["O", "2i", 0.3594, 0.4224, 0.6638], ["O", "2i", 0.4912, 0.1329, 0.7381], ["N", "2i", 0.0482, 0.407, 0.2541], ["N", "2i", 0.3795, 0.1729, 0.1707]], "relaxed_in": "r²SCAN+rVV10", "starting_structure": "a measured one from the Crystallography Open Database"}, "values": {"sites": {"C1": {"Vzz_1e21_V_per_m2": 3.52, "asymmetry": 0.68}, "C2": {"Vzz_1e21_V_per_m2": 3.51, "asymmetry": 0.65}, "C3": {"Vzz_1e21_V_per_m2": 2.73, "asymmetry": 0.46}, "C4": {"Vzz_1e21_V_per_m2": 2.49, "asymmetry": 0.7}, "C5": {"Vzz_1e21_V_per_m2": 2.55, "asymmetry": 0.46}, "C6": {"Vzz_1e21_V_per_m2": 3.52, "asymmetry": 0.65}, "C7": {"Vzz_1e21_V_per_m2": 3.46, "asymmetry": 0.49}, "H1": {"Vzz_1e21_V_per_m2": 1.69, "asymmetry": 0.21, "isotope": "2H", "quadrupole_coupling_size_MHz": 0.117, "highest_NQR_line_MHz": 0.094}, "H2": {"Vzz_1e21_V_per_m2": 3.63, "asymmetry": 0.13, "isotope": "2H", "quadrupole_coupling_size_MHz": 0.251, "highest_NQR_line_MHz": 0.196}, "H3": {"Vzz_1e21_V_per_m2": 2.96, "asymmetry": 0.12, "isotope": "2H", "quadrupole_coupling_size_MHz": 0.205, "highest_NQR_line_MHz": 0.16}, "H4": {"Vzz_1e21_V_per_m2": 3.26, "asymmetry": 0.13, "isotope": "2H", "quadrupole_coupling_size_MHz": 0.226, "highest_NQR_line_MHz": 0.176}, "H5": {"Vzz_1e21_V_per_m2": 3.42, "asymmetry": 0.13, "isotope": "2H", "quadrupole_coupling_size_MHz": 0.236, "highest_NQR_line_MHz": 0.185}, "H6": {"Vzz_1e21_V_per_m2": 3.24, "asymmetry": 0.15, "isotope": "2H", "quadrupole_coupling_size_MHz": 0.224, "highest_NQR_line_MHz": 0.176}, "H7": {"Vzz_1e21_V_per_m2": 2.74, "asymmetry": 0.05, "isotope": "2H", "quadrupole_coupling_size_MHz": 0.189, "highest_NQR_line_MHz": 0.144}, "H8": {"Vzz_1e21_V_per_m2": 0.83, "asymmetry": 0.31, "isotope": "2H", "quadrupole_coupling_size_MHz": 0.058, "highest_NQR_line_MHz": 0.048}, "O1": {"Vzz_1e21_V_per_m2": 11.9, "asymmetry": 0.1, "isotope": "17O", "quadrupole_coupling_size_MHz": 7.37, "highest_NQR_line_MHz": 2.21}, "O2": {"Vzz_1e21_V_per_m2": 12.9, "asymmetry": 0.26, "isotope": "17O", "quadrupole_coupling_size_MHz": 8.0, "highest_NQR_line_MHz": 2.37}, "O3": {"Vzz_1e21_V_per_m2": -13.6, "asymmetry": 0.24, "isotope": "17O", "quadrupole_coupling_size_MHz": 8.42, "highest_NQR_line_MHz": 2.5}, "O4": {"Vzz_1e21_V_per_m2": -14.1, "asymmetry": 0.17, "isotope": "17O", "quadrupole_coupling_size_MHz": 8.75, "highest_NQR_line_MHz": 2.61}, "O5": {"Vzz_1e21_V_per_m2": -14.5, "asymmetry": 0.63, "isotope": "17O", "quadrupole_coupling_size_MHz": 8.95, "highest_NQR_line_MHz": 2.52}, "O6": {"Vzz_1e21_V_per_m2": -14.1, "asymmetry": 0.31, "isotope": "17O", "quadrupole_coupling_size_MHz": 8.74, "highest_NQR_line_MHz": 2.57}, "O7": {"Vzz_1e21_V_per_m2": -12.7, "asymmetry": 0.69, "isotope": "17O", "quadrupole_coupling_size_MHz": 7.88, "highest_NQR_line_MHz": 2.19}, "O8": {"Vzz_1e21_V_per_m2": 11.4, "asymmetry": 0.37, "isotope": "17O", "quadrupole_coupling_size_MHz": 7.07, "highest_NQR_line_MHz": 2.07}, "N1": {"Vzz_1e21_V_per_m2": -9.73, "asymmetry": 0.35, "Vzz_axis": "at 58° to its shortest bond (to C)", "isotope": "14N", "quadrupole_coupling_size_MHz": 4.81, "highest_NQR_line_MHz": 4.02}, "N2": {"Vzz_1e21_V_per_m2": -9.88, "asymmetry": 0.44, "Vzz_axis": "at 58° to its shortest bond (to C)", "isotope": "14N", "quadrupole_coupling_size_MHz": 4.88, "highest_NQR_line_MHz": 4.2}}}, "ground_state": {"method": "r²SCAN+rVV10", "program": "dft", "energy_above_hull_meV_per_atom": 161, "magnetic_order": "none"}, "notes_on_the_results": {"notes": ["By Löwdin's projections, N1's p orbital along the axis of Vzz holds 1.58 electrons, and the two across it 1.13 each on average; N2's p orbital along the axis of Vzz holds 1.58 electrons, and the two across it 1.13 each on average. These counts move charge from anions to cations, so they compare only between sites with like neighbours, and to about 0.03 electron. In our tests such counts followed large changes of a gradient, but not always those of about 10%.", "The remaining notes are on the crystal's structure and ground state.", "Its volume ends 6% smaller than in the measured structure from which it began. The calculation leaves out thermal and zero-point expansion."]}, "run_times": {"this_property": ["r²SCAN+rVV10 single point with electric field gradients (50 atoms, 100 k-points): 31 s on 16 vCPUs (Intel Xeon).", "r²SCAN+rVV10 single point (50 atoms, 100 k-points): 41 s on 16 vCPUs (Intel Xeon).", "Together these used 19 vCPU-minutes."]}}